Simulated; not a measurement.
{"formula": "BiW4O12", "space_group": "Fmmm", "property": "relaxed structure and formation energy", "method": {"name": "r²SCAN+U (U = 3 eV on W)", "program": "dft", "known_error": "On oxides and halides with a U in our tests, it missed measured formation enthalpies by 0.03 eV per atom and volumes by 1% on average. Its competing phases and elements may have used any of our builds. Put on one zero, their energies agreed within 0.13 meV per atom in nine of ten, but about one magnetic run in fifty ended in another state."}, "notes": ["The hull is built from a list of measured and predicted phases of these elements, in the same method. Most of those were relaxed by a learned potential and then loosely by DFT, which in a few left the potential's cell as it was.", "The energies of the metals with a U, and of O₂, F₂ and Cl₂, each have a shift that is fitted to measured formation enthalpies.", "The states at the Fermi level are averaged over about 0.1 eV.", "A label such as W1 counts that element's sites, in the structure's order.", "The formation energy is relative to rhombohedral Bi, W's fitted energy and O₂'s fitted energy.", "Our list of phases has no other structure of this formula, so none was compared.", "The formation energy isn't corrected for spin–orbit coupling.", "The magnetic orders were compared without spin–orbit coupling, which is strong on W, and can change which is lowest.", "r²SCAN+U can choose the wrong magnetic order, or give one to a crystal that really has none.", "A U can give moments to a compound with one d electron that really has none, as it does the metal SrVO₃, and VO₂, whose ions really pair.", "With a U, an order of the d orbitals can distort a crystal far more than it really does."], "caution": "Some of these results are doubtful; see the notes after them.", "values": {"formation_energy_eV_per_atom": -1.995, "energy_above_hull_meV_per_atom": 81, "band_gap_eV": 0.0, "states_at_fermi_level_per_eV_per_atom": 0.11, "unenhanced_sommerfeld_coefficient_mJ_per_K2_per_mol_of_atoms": 0.25, "density_g_per_cm3": 8.34, "volume_Å3_per_atom": 13.31, "magnetic_order": "antiferromagnetic", "kind_of_order_is_decided_in_this_method": true, "net_moment_μB_per_formula_unit": 0.0, "band_gap_with_spin_orbit_eV": 0.0, "states_at_fermi_level_with_spin_orbit_per_eV_per_atom": 0.1, "dimensions_of_bonding": 3, "is_polar": false, "nearest_neighbours_Å": {"W–O": 1.91, "Bi–O": 2.47}, "neighbours": {"Bi": "8 O at 2.47 Å [BiO₈ cube]", "W1": "6 O (2 at 1.91 and 4 at 2.00 Å) [WO₆ octahedron, angles 85 to 95°]", "W2": "6 O (2 at 1.91 and 4 at 1.93 Å) [WO₆ octahedron]", "O1": "2 W at 1.91 Å (160° apart)", "O2": "2 W at 1.91 Å (161° apart)", "O3": "2 W at 1.93 and 2.00 Å (162° apart) and 1 Bi at 2.47 Å"}, "shortest_distances_of_other_pairs_Å": {"Bi–W": 3.3, "W–W": 3.76}, "lowest_mixture_of_other_formulas": [{"formula": "W17O47", "space_group": "P2/m", "share_of_atoms": 0.766, "formation_energy_eV_per_atom": -2.182, "structure_is_from": "the Materials Project"}, {"formula": "Bi2W2O9", "space_group": "Pbcn", "share_of_atoms": 0.207, "formation_energy_eV_per_atom": -1.955, "structure_is_from": "the Materials Project"}, {"formula": "Bi", "share_of_atoms": 0.027}], "energy_above_that_mixture_meV_per_atom": 81}, "structure": {"cell": {"a": 7.527, "b": 10.849, "c": 11.085}, "sites": [["Bi", "4a", 0, 0, 0], ["W", "8d", 0.25, 0, 0.25], ["W", "8e", 0.25, 0.25, 0], ["O", "8h", 0, 0.2804, 0], ["O", "8i", 0, 0, 0.278], ["O", "32p", 0.2096, 0.1248, 0.1203]], "relaxed_in": "r²SCAN+U (U = 3 eV on W)", "before_relaxation": {"source": "a calculated one from the Alexandria database", "space_group": "I4/mmm", "cell": {"a": 7.902, "c": 7.603}, "sites": [["Bi", "2a", 0, 0, 0], ["W", "8f", 0.25, 0.25, 0.25], ["O", "8h", 0.2877, 0.2877, 0], ["O", "16n", 0, 0.2425, 0.2011]]}}, "notes_on_the_results": {"notes": ["A learned potential took the first steps in at least one of the crystal's relaxations, and DFT finished the one that gave this structure. No distortion of lower symmetry was looked for, except any that an order of spins or orbitals brings, so the crystal may be unstable against one.", "The values with spin–orbit coupling rest on a further run, with no atom moved and the spins started along c. All the others leave it out. Without spin–orbit coupling, the formation energy of a compound of Pb or Bi is probably too low. The coupling's change in the states at the Fermi level is only rough, above all near a band's edge, since its tetrahedra aren't corrected for the bands' curvature.", "The crystal's relaxation began in space group I4/mmm with 17 atoms in the primitive cell, and didn't keep that symmetry.", "Through its 8 O, Bi shares edges with 8 W. Through its 6 O, each W shares edges with 2 Bi, and corners with 6 W (W–O–W 160 to 162°).", "Occupations of the d shells' natural orbitals, out of 1 for each spin, with U = 3 eV on W: W2, 0.41, 0.37 × 2, 0.36, 0.30 in both spins; W1, majority 0.89, 0.43 × 2, 0.36, 0.33 and minority 0.34, 0.32, 0.25, 0.22, 0.20.", "The electrons with a U may settle in several states, and this is the lowest that a search found in this cell. The orbitals with a U have less symmetry than the starting structure, and the atoms were free to follow.", "The crystal comes out as a metal with its U, which suits insulators: a U favours moments, and an order of charges or orbitals that would open a gap can be missed."]}, "run_times": {"relaxation_and_ground_state": ["The learned potential PET-MAD, first guess at the structure, which DFT may not use (17 atoms): 13 s on 4 vCPUs (AMD EPYC).", "r²SCAN+U single point, 20 runs (17 atoms): from 10 s to 66 s (both of those: 45 k-points, spin-polarised) on 4 vCPUs, summing to 9.4 min.", "r²SCAN+U single point, 13 runs: from 8 s (34 atoms, 48 k-points, spin-polarised, light settings) to 25 s (17 atoms, 864 k-points, spin-polarised) on 16 vCPUs (AMD EPYC), summing to 3.0 min.", "r²SCAN+U search for the lowest filling of the orbitals, 5 runs (spin-polarised, light settings): from 53 s (34 atoms, 8 k-points) to 10 min (17 atoms, 16 k-points) on 4 vCPUs (Intel Xeon), summing to 29 min.", "r²SCAN+U search for the lowest filling of the orbitals (34 atoms, 8 k-points, spin-polarised, light settings): 25 s on 16 vCPUs (Intel Xeon).", "r²SCAN+U relaxation, 11 runs: from 7 s (17 atoms, 4×4×4 k-mesh, spin-polarised, 3 steps) to 89 s (34 atoms, 432 k-points, spin-polarised, 4 steps) on 16 vCPUs, summing to 6.7 min.", "r²SCAN+U relaxation, 4 runs (spin-polarised): from 33 s (17 atoms, 192 k-points, 7 steps) to 2.8 min (34 atoms, 96 k-points, 7 steps) on 16 vCPUs (Intel Xeon), summing to 6.8 min.", "r²SCAN+U relaxation (17 atoms, 192 k-points, 6 steps): 55 s on 4 vCPUs (Intel Xeon).", "r²SCAN+U single point (17 atoms, 105 k-points, light settings): 13 s on 4 vCPUs (Intel Xeon).", "r²SCAN+U single point, 21 runs (spin-polarised): from 8 s (34 atoms, 16 k-points, light settings) to 3.3 min (34 atoms, 200 k-points) on 16 vCPUs (Intel Xeon), summing to 17 min.", "r²SCAN+U single point, 3 runs (34 atoms, spin-polarised, light settings): from 50 s (16 k-points) to 87 s (48 k-points) on 16 vCPUs (Intel Xeon), summing to 3.3 min.", "r²SCAN+U single point with band energies (34 atoms, 200 k-points, bands at 88 k-points, spin-polarised): 2.3 min on 16 vCPUs (Intel Xeon).", "r²SCAN+U single point with density of states (34 atoms, 54 k-points, 432-point k-mesh for the density of states, spin-polarised): 99 s on 16 vCPUs (Intel Xeon).", "r²SCAN+U+SOC single point with density of states (34 atoms, 54 k-points, 432-point k-mesh for the density of states): 22 min on 32 vCPUs (Intel Xeon).", "Together these used 25 vCPU-hours."]}}